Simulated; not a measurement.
{"material": "amorphous Si₆₇La₃₃ oxynitride with 55% N", "nominal_atomic_percent": {"La": 13.53, "N": 32.45, "O": 26.55, "Si": 27.47}, "how_its_cells_were_made": "The learned potential PET-MAD-S 1.6 cooled 6 melts of about 101 atoms (starting temperature 3500 to 4100 K) at 76 to 90 K/ps, with its pressure corrected to DFT's, to 45% of their starting temperature, and then to 300 K in a few ps. VASP, in r²SCAN+rVV10 without spin, then relaxed each glass's atoms and volume at 0 K. Springs kept the hot anions from pairing. So fast a quench leaves more disorder than a real glass has, and the composition may really crystallise or unmix.", "cell": "Number 5 of 6. One cell's values scatter about the glass's.", "atoms_in_the_cell": {"La": 13, "N": 33, "O": 26, "Si": 28}, "structure": {"method": "A learned potential's quench, last relaxed in r²SCAN+rVV10 by our DFT code.", "cubic_cell_side_angstrom": 10.964, "positions_angstrom": {"La": [[5.39, 6.73, 5.07], [2.95, 7.39, 8.11], [1.45, 6.42, 4.17], [9.14, 5.3, 3.34], [9.58, 2.68, 0.32], [4.88, 0.23, 7.26], [4.65, 7.58, 1.2], [10.33, 6.71, 8.07], [3.5, 2.03, 4.44], [8.45, 1.12, 5.23], [1.16, 10.11, 10.3], [5.89, 2.53, 10.73], [0.75, 6.11, 0.4]], "N": [[8.84, 8.41, 7.13], [8.72, 4.89, 7.8], [3.76, 5.18, 6.42], [1.08, 0.72, 8.39], [4.9, 4.31, 8.79], [0.79, 2.07, 3.53], [2.63, 0.13, 6.02], [8.45, 9.15, 2.22], [9.4, 1.05, 2.3], [2.76, 0.62, 0.35], [5.65, 8.91, 2.88], [2.0, 3.47, 7.9], [3.5, 2.92, 10.35], [0.37, 8.12, 1.87], [7.63, 0.01, 0.3], [9.25, 6.73, 1.13], [7.8, 4.4, 1.28], [7.07, 6.16, 10.11], [6.77, 9.09, 9.11], [4.8, 7.11, 9.67], [10.43, 10.7, 4.56], [7.02, 0.39, 3.3], [0.4, 4.8, 2.5], [1.62, 4.03, 5.08], [6.45, 6.84, 7.39], [1.8, 9.1, 4.15], [6.78, 6.57, 2.75], [2.91, 9.16, 1.5], [10.37, 7.76, 4.91], [5.35, 4.24, 3.14], [2.93, 3.2, 2.09], [5.09, 5.01, 0.72], [4.56, 10.74, 4.65]], "O": [[0.85, 10.73, 2.15], [8.16, 2.28, 7.09], [7.88, 2.93, 9.62], [6.38, 4.53, 6.26], [10.32, 2.86, 8.68], [9.77, 5.04, 10.34], [5.03, 9.83, 0.17], [1.29, 6.02, 6.8], [0.76, 9.34, 6.7], [5.76, 0.63, 9.42], [2.82, 9.75, 8.33], [4.63, 0.47, 2.18], [9.7, 3.45, 4.63], [0.17, 2.15, 6.31], [4.7, 2.54, 6.56], [8.84, 10.59, 8.75], [9.69, 9.13, 10.84], [7.55, 8.38, 4.63], [2.49, 5.42, 9.72], [10.28, 0.62, 10.59], [0.95, 7.7, 9.49], [7.09, 10.52, 6.73], [3.21, 5.95, 2.48], [0.97, 2.71, 0.79], [8.26, 6.2, 5.54], [3.74, 8.35, 5.79]], "Si": [[8.42, 5.65, 0.14], [10.8, 0.6, 3.14], [4.02, 4.54, 2.13], [3.2, 9.77, 5.07], [1.49, 9.25, 2.43], [0.68, 2.25, 7.88], [0.24, 9.3, 5.09], [9.07, 10.58, 10.35], [7.9, 9.62, 7.81], [5.38, 5.53, 10.01], [2.15, 4.61, 6.58], [7.49, 5.57, 6.93], [8.13, 10.9, 2.12], [8.79, 7.83, 5.56], [7.19, 8.25, 3.0], [4.97, 4.11, 7.02], [6.32, 10.32, 10.26], [3.78, 10.55, 1.08], [6.37, 7.42, 8.98], [3.1, 4.0, 9.2], [8.73, 3.25, 8.22], [1.19, 3.33, 2.38], [0.27, 3.0, 4.93], [1.73, 10.57, 7.33], [5.55, 10.56, 3.31], [2.59, 2.24, 0.56], [6.39, 5.05, 2.04], [9.69, 8.31, 1.36]]}}, "density": {"method": "The volume that VASP's r²SCAN+rVV10 gave after the learned potential's quench.", "known_error": "It was 4% from the measured density (root mean square) in 45 oxide glasses and dense films.", "g_per_cm3": 4.37}, "thermal_conductivity": {"method": "Calculated by the harmonic theory of Allen and Feldman, in r²SCAN+rVV10 without spin, by our plane-wave PAW DFT code. That relaxed the cell's atoms again at its volume, to 0.003 eV/Å, and found its force constants by perturbation theory, at 500 eV and Γ. They were interpolated to 4×4×4 wavevectors, with the long-ranged forces of the Born charges. A mode's diffusivity sums its couplings to the others by the heat flux, and we gave that sum's delta function a Gaussian's standard deviation of 1.4 meV, which is four spacings of the lower half of the modes. The modes have Bose–Einstein statistics, and the structure is frozen at every temperature. Anharmonicity, the long free paths of sound waves, any electrons' heat and a film's interfaces are left out.", "known_error": "It usually reads low, and it failed its check on films. For about 55 bulk oxide glasses at room temperature, it gave a median 0.8 of the measured value, and 0.65 to 1.1 for eight in ten. About a quarter of those were measured as diffusivities, which we multiplied by our own heat capacities. For 19 oxide and nitride films the median was 0.8 too, but that range was 0.5 to 1.6, and it predicted the changes between one laboratory's films no better than assuming none. In–Zn and In–Ga–Zn oxides read 0.45 to 0.75, and no oxide of Hf or Zr could be checked. Other temperatures are nearly unchecked, and the cold values can be much lower still, as Si₃N₄'s was at 100 K.", "at_300_k_w_per_m_k": 0.765, "along_x_y_and_z_at_300_k_w_per_m_k": [0.863, 0.702, 0.729], "by_temperature_w_per_m_k": {"100 K": 0.347, "150 K": 0.501, "200 K": 0.616, "250 K": 0.701, "300 K": 0.765, "400 K": 0.85, "500 K": 0.902, "600 K": 0.935}}, "dielectric_response": {"method": "Perturbation theory in r²SCAN+rVV10 by our DFT code, on a shifted 2×2×2 mesh, with the ions' part from the harmonic modes at Γ. One soft mode can dominate that part in a cell.", "known_error": "These weren't themselves checked against measurements. In 356 oxide cells both constants were a median 2% above those of a method in VASP, whose static constant erred by about 25% against measured oxides. That one was 1.6 to 1.8 times too high for five of nine films with much La or Zr, and only 0.4 to 0.6 of the four highest measured constants, those of Nb₂O₅, SrTa₂O₆, LaLuO₃ and a bismuth borate.", "electronic_dielectric_constant": 4.12, "static_dielectric_constant": 13.5, "mean_born_charges_e": {"La": 4.08, "N": -2.55, "O": -2.24, "Si": 3.19}}, "run_times": ["r²SCAN+rVV10 relaxation, perturbation theory with a field and Allen–Feldman sums in our DFT code (100 atoms): 559 s on 16 vCPUs (AMD EPYC)."]}